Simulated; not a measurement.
{"formula": "Li4GeS4", "space_group": "Pnma", "property": "relaxed structure and ground state", "method": {"name": "vdW-DF-cx", "program": "VASP 6.6.1", "in_general": "The crystal is relaxed with density functional theory in VASP, a plane-wave PAW code, using vdW-DF-cx, a nonlocal van der Waals functional, with spin. DFT starts from a learned potential's guess (PET-MAD or PET-OMat) where that lies near the starting structure, and from the starting structure too where the guess goes far. A few collinear magnetic orders are tried wherever a moment survives, and the relaxation keeps the starting symmetry unless such an order lowers it. All this is at 0 K, for perfectly ordered crystals, without zero-point energy, spin–orbit coupling or a Hubbard U. VASP gives the energies, forces and stresses, and our own optimiser moves the atoms and the cell, with the stress corrected for the finite cutoff."}, "structure": {"cell": {"a": 14.111, "b": 7.737, "c": 6.121}, "sites": [["Li", "4a", 0, 0, 0], ["Li", "4c", 0.0874, 0.25, 0.3724], ["Li", "8d", 0.1774, 0.4996, 0.811], ["Ge", "4c", 0.4112, 0.25, 0.8537], ["S", "4c", 0.062, 0.25, 0.7705], ["S", "4c", 0.4154, 0.25, 0.2166], ["S", "8d", 0.1568, 0.5129, 0.2203]], "relaxed_in": "vdW-DF-cx", "starting_structure": "a measured one from the Crystallography Open Database", "before_relaxation": {"space_group": "Pnma", "cell": {"a": 14.034, "b": 7.755, "c": 6.15}, "sites": [["Li", "4a", 0, 0, 0], ["Li", "4c", 0.0873, 0.25, 0.3685], ["Li", "8d", 0.1768, 0.5027, 0.8003], ["Ge", "4c", 0.4108, 0.25, 0.8506], ["S", "4c", 0.061, 0.25, 0.7685], ["S", "4c", 0.4129, 0.25, 0.2034], ["S", "8d", 0.1572, 0.5149, 0.2242]]}}, "values": {"volume_Å3_per_atom": 18.56, "density_g_per_cm3": 2.27, "formation_energy_eV_per_atom": -1.105, "band_gap_eV": 2.42, "least_direct_gap_eV": 2.5, "magnetic_order": "none"}, "measured": ["Measured at an unlisted temperature: a = 14.034 Å, b = 7.755 Å and c = 6.150 Å (Solid State Ionics 154, 789, 2002; COD 1531922). The relaxed volume is 0.2% smaller. In the measured cell, the relaxed fractional coordinates put every atom within 0.09 Å of its measured place."], "notes_on_the_results": {"notes": ["Relaxed Li₄GeS₄: space group Pnma, 36 atoms in the primitive cell, 18.56 Å³ per atom, 2.27 g/cm³", "Neighbours: Li1 has 6 S (2 at 2.55, 2 at 2.59 and 2 at 2.86 Å) and 2 Li at 2.76 Å [LiS₆ octahedron, uneven bonds, angles 86 to 94°]. Li2 and Li3 have 4 S at 2.41 to 2.54 Å [LiS₄, with angles of 93 to 125°]. Ge has 4 S (3 at 2.22 and 1 at 2.26 Å) [GeS₄ tetrahedron]. S1 has 1 Ge at 2.26 Å and 5 Li (1 at 2.46, 2 at 2.54 and 2 at 2.55 Å). S2 has 1 Ge at 2.22 Å and 5 Li (2 at 2.41, 1 at 2.49 and 2 at 2.86 Å). S3 has 1 Ge at 2.22 Å and 4 Li at 2.41 to 2.59 Å. The shortest Li–Ge distance is 3.00 Å.", "Formation energy: −1.105 eV per atom, from bcc Li (space group Im-3m), Ge (space group Fd-3m) and orthorhombic S₈ (space group Fddd).", "Magnetism: no moments survive from a start with parallel spins.", "Band gap (vdW-DF-cx): 2.42 eV, indirect, from Γ to a point near k = (0, 0, 0.33). The least direct gap is 2.50 eV, at Γ. Here k is in the reciprocal axes of the conventional cell."]}, "run_times": {"this_calculation": ["The learned potential PET-MAD, first guess at the structure, which DFT may not use (36 atoms): 14 s on 4 vCPUs (Intel Xeon).", "VASP, vdW-DF-cx single point, 2 runs (36 atoms): 1.7 min (8 k-points, spin-polarised, light settings) and 2.8 min (36 k-points) on 32 vCPUs (Intel Xeon).", "The learned potential PET-OMat, finite-difference Hessian to precondition DFT's relaxation (36 atoms): 9 s on 4 vCPUs (Intel Xeon).", "VASP, vdW-DF-cx relaxation (36 atoms, 8 k-points, 3 steps): 3.2 min on 32 vCPUs (Intel Xeon).", "VASP, vdW-DF-cx single point with band energies (36 atoms, 18 k-points, bands at 62 k-points): 6.8 min on 32 vCPUs (AMD EPYC).", "Together these used 7.8 vCPU-hours."]}}